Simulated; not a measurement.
{"formula": "BaCaAl4O8", "space_group": "Imm2", "property": "dielectric response", "method": {"name": "r²SCAN perturbation theory, at 0 K", "program": "dft", "known_error": "In our tests against measurements, in r²SCAN, electronic permittivities of main-group and closed-shell compounds were typically 4% too high (65 crystals), and static ones under 20 were 4% off (85, mostly measured at room temperature)."}, "notes": ["The indices and the reflectance, at normal incidence, hold well below the gap and above the vibrations, and the polarisability is by Clausius and Mossotti's relation. A single permittivity is a mean over directions, and the single index and the reflectance follow from the mean electronic permittivity. The principal indices are listed lowest first, and the birefringence is their spread.", "Tensors have x along a and y in the plane of a and b, and a Born tensor is that of the atom at its site's listed position, with a row for each direction of the field. An element's sites are numbered in the structure's order.", "The listed frequencies are harmonic, at Γ and transverse, with each degenerate set given once. Stability away from Γ wasn't calculated.", "The static permittivity is for a cell that keeps its shape, so it leaves out any part from a piezoelectric strain.", "The remaining notes are on the crystal's structure and ground state.", "The gap in r²SCAN is typically 20 to 30% too narrow, by our tests."], "structure": {"cell": {"a": 8.147, "b": 9.03, "c": 5}, "sites": [["Ba", "2a", 0, 0, 0], ["Ca", "2b", 0, 0.5, 0.4321], ["Al", "8e", 0.2047, 0.333, 0.9572], ["O", "4c", 0.2046, 0, 0.5592], ["O", "4d", 0, 0.3304, 0.0639], ["O", "8e", 0.2077, 0.3253, 0.6048]], "relaxed_in": "r²SCAN", "starting_structure": "a calculated one, made by putting other elements into a structure from the Materials Project or the Crystallography Open Database and relaxing it with the learned potential PET-OMat"}, "values": {"static_permittivity": 9.84, "electronic_permittivity": 2.91, "ionic_permittivity": 6.93, "refractive_index": 1.71, "principal_refractive_indices": [1.701, 1.701, 1.717], "birefringence": 0.016, "reflectance_below_the_gap": 0.068, "electronic_polarisability_Å3_per_formula_unit": 17.1, "static_permittivity_tensor": [[10.6, 0, 0], [0, 9.11, 0], [0, 0, 9.86]], "electronic_permittivity_tensor": [[2.89, 0, 0], [0, 2.95, 0], [0, 0, 2.89]], "born_charges_e": [{"site": "Ba", "mean": 2.67, "tensor": [[2.96, 0, 0], [0, 2.61, 0], [0, 0, 2.45]]}, {"site": "Ca", "mean": 2.41, "tensor": [[2.39, 0, 0], [0, 2.42, 0], [0, 0, 2.43]]}, {"site": "Al", "mean": 2.51, "tensor": [[2.37, 0, -0.17], [-0.03, 2.59, -0.04], [-0.04, -0.03, 2.57]]}, {"site": "O1", "mean": -1.88, "tensor": [[-1.68, 0, 0.19], [0, -2.16, 0], [0.18, 0, -1.81]]}, {"site": "O2", "mean": -1.92, "tensor": [[-2.39, 0, 0], [0, -1.79, -0.16], [0, -0.13, -1.57]]}, {"site": "O3", "mean": -1.88, "tensor": [[-1.67, 0.18, 0.16], [0.19, -1.87, -0.14], [0.1, -0.13, -2.1]]}], "infrared_active_frequencies_cm-1": [85, 106, 113, 155, 167, 191, 208, 229, 231, 264, 281, 312, 358, 361, 375, 378, 445, 456, 464, 490, 580, 617, 627, 664, 676, 677, 786, 793, 797, 802, 885], "permittivity_that_each_adds": [0.88, 0.63, 1.34, 0.42, 0.61, 0.43, 0.41, 0.18, 0.23, 0.0, 0.06, 0.04, 0.06, 0.04, 0.03, 0.03, 0.21, 0.22, 0.12, 0.01, 0.0, 0.13, 0.1, 0.08, 0.1, 0.02, 0.1, 0.15, 0.06, 0.13, 0.1], "other_optical_frequencies_cm-1": [218, 256, 276, 327, 539, 782, 814, 898], "highest_polar_longitudinal_frequency_cm-1": 953}, "ground_state": {"method": "r²SCAN", "program": "dft", "energy_above_hull_meV_per_atom": 0, "magnetic_order": "none"}, "notes_on_the_results": {"notes": ["Of the 6.93 that the ions add to the mean permittivity, 1.34 comes from the vibration at 113 cm⁻¹ (kinetic energy 62% Ba, 24% O and 14% Al), 0.88 from that at 85 cm⁻¹ (66% Ba, 16% O and 12% Al) and 0.63 from that at 106 cm⁻¹ (62% Ba, 16% O and 12% Ca). The polar vibrations' mean frequency, weighted by what each adds and taken over inverse squares, is 140 cm⁻¹.", "The lowest optical vibration's kinetic energy is 66% Ba, 16% O and 12% Al, and the highest one's 81% O and 19% Al."]}, "run_times": {"this_property": ["r²SCAN DFPT Γ-point phonons, permittivity and Born charges with their ground state (14 atoms, 45 k-points, further k-points of its own for the field's response): 22 s on 16 vCPUs (AMD EPYC)."]}}